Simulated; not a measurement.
{"material": "Hf0.5Zr0.5O2 with Al on 12.5% of the cation sites, Si on 6.25% of the cation sites and compensating vacancies on 3.12% of the O sites, stress-free", "wanted": "its permittivity, stiffness and piezoelectric constants", "series": ["Hf0.5Zr0.5O2 with 2n Al on cation sites, n Si on cation sites and n anion vacancies, in a cell of 32 formula units, stress-free: the number n changes", "Fluorite oxides with 4 Al on cation sites, 2 Si on cation sites and 2 anion vacancies, in a cell of 32 formula units, stress-free: the host changes", "Hf0.5Zr0.5O2 with 4 X on cation sites, 2 Si on cation sites and 2 anion vacancies, in a cell of 32 formula units, stress-free: the element X changes", "Hf0.5Zr0.5O2 with 4 Al on cation sites, 2 X on cation sites and 2 anion vacancies, in a cell of 32 formula units, stress-free: the element X changes"], "method": "Plane-wave PAW DFT in our DFT code, at 0 K, in a neutral periodic cell of 32 formula units, Hf13Zr13Al4Si2O62, with a smooth cutoff centred at 570 eV (510 in HSE06). Structures were searched with the learned potential PET-MAD, and relaxed on the forces of r²SCAN+rVV10. The cations are in one fixed quasi-random arrangement. Vacancies and guest anions are on the lowest sites that a search of each stress-free phase found. The search for the tetragonal phase leans against forms in which Hf and Zr lose their eighth bond, so such a form can lie lower. The cell's edges are relaxed and its angles held, but for the monoclinic one. Values in r²SCAN, PBEsol, LDA and HSE06 are each relaxed again in that functional, on its own lattice. Gaps are between the last filled and the first empty level on four k-points that include Γ, after a search for lower electronic states. Optical permittivities and Born charges are by perturbation theory, on k-points that our DFT code refines. The ions' harmonic response, the stiffness and the Berry phases are by finite differences on the k-point (¼, ¼, ¼), and in HSE06 on those four points.", "definitions": "Permittivities are relative and at fixed strain, stiffnesses are at fixed field, and piezoelectric constants are the proper ones. All are those of one domain, with no part from moving walls, hopping defects or a change of phase. Axes 1, 2 and 3 are x, y and z, which lie along or near each cell's a, b and c. In the polar phase a is the long axis, and c points along the polarisation as counted from the fluorite structure. The tetragonal phase has a cell like the fluorite's, and its fourfold axis is that of its largest shift, which is usually a. d33f is along c, with the plane across it clamped. A mean is a third of the trace. The effective polar frequency is that at which one vibration with all the Born charges' strength would give the ions' part of the permittivity. The shifts are means along axis 3, for a field or a strain along it, and linearity is tested only there. Coordinations are Hoppe's effective ones.", "known_errors": ["Mean errors of r²SCAN+rVV10 against measurements at room temperature, with marks that were set beforehand: monoclinic and polar fluorites' static permittivity, 17% on 4 values (mark 25%); bulk yttria-stabilised zirconia's static permittivity, 21% on 4 values (mark 20%) and 44% on 1 change with doping, which misses; doped tetragonal and cubic films' static permittivity, 41% on 6 values (mark 25%), which misses; yttria-stabilised zirconia's optical permittivity, 9% on 1 value (mark 10%).", "For HfO2 and its alloys alone, the sizes were off by these amounts: static permittivity −31 to +145% (8 values).", "For ZrO2 and its alloys alone, the sizes were off by these amounts: static permittivity −11 to +27% (6 values); optical permittivity +9% (1 value).", "Laboratories differ by up to about half on these permittivities. Stiffnesses, piezoelectric constants, strained films and uncompensated vacancies weren't checked against measurements.", "Against denser k-meshes, in one or two doped cells, the semilocal permittivities, stiffnesses and e33 moved by 0.2% at most, and the shears' e by under 2%, but the one k-point splits tetragonal HfO2's two equal principal values by up to 6%.", "In 16 polar cells VASP, along our DFT code's patterns of shifts, differed on average by 2.9% in the ions' part of ε33, 3.7% in e33 and 0.6% in C33.", "In 3 doped hafnias, the standard deviation between two or three quasi-random arrangements was 0 to 2% in the monoclinic phase's mean static permittivity, 1 to 5% in the polar one's, 18 to 39% in the tetragonal one's and 7 to 43% in e33.", "In 5 doped zirconias, the standard deviation between two or three quasi-random arrangements was 0 to 1% in the monoclinic phase's mean static permittivity, 1 to 10% in the polar one's, 2 to 7% in the tetragonal one's and 3 to 32% in e33."], "doubts": ["Some of these results are doubtful; see the notes after them."], "phases": {"polar orthorhombic (Pca2₁)": {"mean_static_permittivity": {"r²SCAN+rVV10": 24.5, "r²SCAN": 24.6, "PBEsol": 26.2, "LDA": 24.5, "HSE06": 23.9}, "static_permittivity_11_22_33": {"r²SCAN+rVV10": [20.0, 25.7, 27.8], "r²SCAN": [20.3, 26.5, 27.0], "PBEsol": [21.6, 26.8, 30.3], "LDA": [20.2, 26.1, 27.2], "HSE06": [19.9, 25.0, 26.9]}, "mean_optical_permittivity": {"r²SCAN+rVV10": 4.58, "r²SCAN": 4.54, "PBEsol": 4.98, "LDA": 5.0, "HSE06": 4.26}, "e33_C_per_m2": {"r²SCAN+rVV10": -1.51, "r²SCAN": -1.1, "PBEsol": -1.71, "LDA": -0.93, "HSE06": -1.18}, "e31_C_per_m2": {"r²SCAN+rVV10": -2.35, "r²SCAN": -1.88, "PBEsol": -2.71, "LDA": -0.59, "HSE06": -1.95}, "e32_C_per_m2": {"r²SCAN+rVV10": -1.51, "r²SCAN": -1.16, "PBEsol": -1.64, "LDA": -1.08, "HSE06": -1.13}, "e15_C_per_m2": {"r²SCAN+rVV10": -0.28, "r²SCAN": -0.41, "PBEsol": -0.18, "LDA": 0.13, "HSE06": -0.45}, "e24_C_per_m2": {"r²SCAN+rVV10": 0.83, "r²SCAN": 0.81, "PBEsol": 0.78, "LDA": 1.21, "HSE06": 0.57}, "d33_pm_per_V": {"r²SCAN+rVV10": -4.4, "r²SCAN": -2.5, "PBEsol": -4.1, "LDA": -1.7, "HSE06": -1.8}, "d31_pm_per_V": {"r²SCAN+rVV10": -13.4, "r²SCAN": -8.3, "PBEsol": -17.7, "LDA": -0.3, "HSE06": -8.4}, "d32_pm_per_V": {"r²SCAN+rVV10": -0.7, "r²SCAN": 0.4, "PBEsol": -1.0, "LDA": -2.8, "HSE06": -0.7}, "d15_pm_per_V": {"r²SCAN+rVV10": -32.2, "r²SCAN": -44.5, "PBEsol": -20.5, "LDA": 4.4, "HSE06": -25.9}, "d24_pm_per_V": {"r²SCAN+rVV10": 25.6, "r²SCAN": 27.5, "PBEsol": 14.2, "LDA": 22.8, "HSE06": 11.9}, "d33f_pm_per_V": {"r²SCAN+rVV10": -6.08, "r²SCAN": -3.69, "PBEsol": -6.44, "LDA": -2.74, "HSE06": -3.56}, "C11_C22_C33_GPa": {"r²SCAN+rVV10": [212, 334, 339], "r²SCAN": [229, 323, 344], "PBEsol": [199, 324, 325], "LDA": [303, 357, 374], "HSE06": [223, 325, 348]}, "C23_C13_C12_GPa": {"r²SCAN+rVV10": [117, 63, 91], "r²SCAN": [123, 76, 94], "PBEsol": [111, 57, 90], "LDA": [133, 117, 139], "HSE06": [120, 69, 91]}, "C44_C55_C66_GPa": {"r²SCAN+rVV10": [56, 21, 86], "r²SCAN": [61, 24, 74], "PBEsol": [50, 18, 83], "LDA": [55, 39, 94], "HSE06": [65, 28, 77]}, "Hill_bulk_and_shear_moduli_GPa": {"r²SCAN+rVV10": [144, 54], "r²SCAN": [158, 53], "PBEsol": [136, 53], "LDA": [198, 72], "HSE06": [154, 62]}, "gap_eV": {"r²SCAN+rVV10": 3.68, "r²SCAN": 3.69, "PBEsol": 3.27, "LDA": 3.25, "HSE06": 4.83}, "lattice_constants_A": {"r²SCAN+rVV10": [5.23, 4.974, 5.017], "r²SCAN": [5.261, 4.985, 5.031], "PBEsol": [5.217, 4.972, 5.014], "LDA": [5.153, 4.935, 4.972], "HSE06": [5.257, 4.98, 5.028]}, "what_explains_them_in_r²SCAN+rVV10": {"volume_per_cation_site_A3": 32.63, "density_g_per_cm3": 7.415, "by_element": {"Al": {"coordination": 5.3, "bond_A": 1.925, "bader_charge_e": 2.6, "mean_born_charge_e": 3.41, "shift_against_O_pm_per_MV_per_cm": 0.59, "shift_against_O_pm_per_percent_of_strain": -1.12}, "Hf": {"coordination": 6.1, "bond_A": 2.097, "bader_charge_e": 2.71, "mean_born_charge_e": 5.1, "shift_against_O_pm_per_MV_per_cm": 1.05, "shift_against_O_pm_per_percent_of_strain": -0.48}, "Zr": {"coordination": 6.3, "bond_A": 2.125, "bader_charge_e": 2.68, "mean_born_charge_e": 5.22, "shift_against_O_pm_per_MV_per_cm": 1.14, "shift_against_O_pm_per_percent_of_strain": -1.55}, "Si": {"coordination": 4.4, "bond_A": 1.699, "bader_charge_e": 3.3, "mean_born_charge_e": 3.85, "shift_against_O_pm_per_MV_per_cm": 0.78, "shift_against_O_pm_per_percent_of_strain": -1.26}, "O": {"coordination": 2.9, "bond_A": 2.032, "bader_charge_e": -1.41, "mean_born_charge_e": -2.51}}, "largest_shear_stress_that_the_held_shape_leaves_GPa": 1.2, "anions'_mean_polar_shift_A": 0.162, "vacancies'_and_guest_anions'_sites": [{"what": "anion vacancy", "bonded_sites": ["Si", "Si", "Zr"], "nearest_dopant_A": 2.0, "nearest_vacancy_A": 4.8}, {"what": "anion vacancy", "bonded_sites": ["Hf", "Hf", "Hf", "Zr"], "nearest_dopant_A": 4.1, "nearest_vacancy_A": 4.8}], "effective_polar_frequency_per_cm": 290, "ions'_part_of_the_permittivity_33": {"linear": 23.2, "between fields of ±1 MV/cm": 23.4}, "with_the_ions_clamped": {"e33_C_per_m2": 0.39, "C33_GPa": 441}, "ions'_part_of_e33_C_per_m2": {"linear": -1.9, "between strains of ±0.5%": -1.9}}}, "tetragonal (P4₂/nmc)": {"mean_static_permittivity": {"r²SCAN+rVV10": 26.5, "r²SCAN": 24.5, "PBEsol": 28.5, "LDA": 28.1, "HSE06": 23.7}, "static_permittivity's_principal_values": {"r²SCAN+rVV10": [21.1, 25.6, 32.7], "r²SCAN": [19.5, 26.1, 28.1], "PBEsol": [22.3, 27.8, 35.3], "LDA": [23.0, 25.4, 35.9], "HSE06": [19.1, 25.3, 26.8]}, "mean_optical_permittivity": {"r²SCAN+rVV10": 4.51, "r²SCAN": 4.47, "PBEsol": 4.89, "LDA": 4.91, "HSE06": 4.2}, "Hill_bulk_and_shear_moduli_GPa": {"r²SCAN+rVV10": [165, 55]}, "gap_eV": {"r²SCAN+rVV10": 4.52, "r²SCAN": 4.55, "PBEsol": 4.01, "LDA": 3.97, "HSE06": 5.76}, "lattice_constants_A": {"r²SCAN+rVV10": [5.195, 5.041, 5.001], "r²SCAN": [5.226, 5.055, 5.012], "PBEsol": [5.186, 5.04, 4.998], "LDA": [5.123, 4.996, 4.963], "HSE06": [5.221, 5.052, 5.006]}, "share_of_Hf_and_Zr_with_eight_bonds_of_those_that_vacancies_allow": {"r²SCAN+rVV10": 0.56, "r²SCAN": 0.46, "PBEsol": 0.56, "LDA": 0.56, "HSE06": 0.41}, "what_explains_them_in_r²SCAN+rVV10": {"volume_per_cation_site_A3": 32.74, "density_g_per_cm3": 7.39, "by_element": {"Al": {"coordination": 4.6, "bond_A": 1.844, "bader_charge_e": 2.59, "mean_born_charge_e": 3.21, "shift_against_O_pm_per_MV_per_cm": 1.14}, "Hf": {"coordination": 6.4, "bond_A": 2.121, "bader_charge_e": 2.73, "mean_born_charge_e": 5.1, "shift_against_O_pm_per_MV_per_cm": 3.18}, "Zr": {"coordination": 6.3, "bond_A": 2.128, "bader_charge_e": 2.69, "mean_born_charge_e": 5.2, "shift_against_O_pm_per_MV_per_cm": 2.28}, "Si": {"coordination": 4.0, "bond_A": 1.656, "bader_charge_e": 3.3, "mean_born_charge_e": 3.67, "shift_against_O_pm_per_MV_per_cm": 0.37}, "O": {"coordination": 2.8, "bond_A": 2.018, "bader_charge_e": -1.41, "mean_born_charge_e": -2.49}}, "largest_shear_stress_that_the_held_shape_leaves_GPa": 2.3, "anions'_mean_tetragonal_shift_along_a_b_c_A": [0.3, 0.08, 0.01], "vacancies'_and_guest_anions'_sites": [{"what": "anion vacancy", "bonded_sites": ["Al", "Hf", "Hf", "Si"], "nearest_dopant_A": 2.1, "nearest_vacancy_A": 2.6}, {"what": "anion vacancy", "bonded_sites": ["Al", "Al", "Hf", "Zr"], "nearest_dopant_A": 2.1, "nearest_vacancy_A": 2.6}], "effective_polar_frequency_per_cm": 271, "ions'_part_of_the_permittivity_33": {"linear": 26.6, "between fields of ±1 MV/cm": 53.2}}}, "monoclinic (P2₁/c)": {"mean_static_permittivity": {"r²SCAN+rVV10": 17.5, "r²SCAN": 17.5, "PBEsol": 18.1, "LDA": 17.3, "HSE06": 16.9}, "static_permittivity's_principal_values": {"r²SCAN+rVV10": [15.4, 18.2, 18.8], "r²SCAN": [15.5, 18.3, 18.8], "PBEsol": [16.1, 19.0, 19.3], "LDA": [15.6, 17.8, 18.5], "HSE06": [15.2, 17.6, 18.0]}, "mean_optical_permittivity": {"r²SCAN+rVV10": 4.37, "r²SCAN": 4.34, "PBEsol": 4.73, "LDA": 4.75, "HSE06": 4.08}, "Hill_bulk_and_shear_moduli_GPa": {"r²SCAN+rVV10": [178, 78]}, "gap_eV": {"r²SCAN+rVV10": 4.35, "r²SCAN": 4.35, "PBEsol": 3.76, "LDA": 3.76, "HSE06": 5.51}, "lattice_constants_A": {"r²SCAN+rVV10": [5.32, 5.108, 5.069], "r²SCAN": [5.337, 5.122, 5.086], "PBEsol": [5.308, 5.107, 5.083], "LDA": [5.254, 5.075, 5.038], "HSE06": [5.329, 5.122, 5.083]}, "what_explains_them_in_r²SCAN+rVV10": {"angles_deg": [90.0, 90.0, 99.7], "volume_per_cation_site_A3": 33.94, "density_g_per_cm3": 7.128, "by_element": {"Al": {"coordination": 5.0, "bond_A": 1.884, "bader_charge_e": 2.59, "mean_born_charge_e": 3.27, "shift_against_O_pm_per_MV_per_cm": 0.34}, "Hf": {"coordination": 6.2, "bond_A": 2.104, "bader_charge_e": 2.72, "mean_born_charge_e": 5.06, "shift_against_O_pm_per_MV_per_cm": 0.67}, "Zr": {"coordination": 6.3, "bond_A": 2.121, "bader_charge_e": 2.68, "mean_born_charge_e": 5.13, "shift_against_O_pm_per_MV_per_cm": 0.6}, "Si": {"coordination": 4.0, "bond_A": 1.648, "bader_charge_e": 3.31, "mean_born_charge_e": 3.67, "shift_against_O_pm_per_MV_per_cm": 0.09}, "O": {"coordination": 2.8, "bond_A": 2.019, "bader_charge_e": -1.41, "mean_born_charge_e": -2.47}}, "largest_shear_stress_that_the_held_shape_leaves_GPa": 2.5, "vacancies'_and_guest_anions'_sites": [{"what": "anion vacancy", "bonded_sites": ["Al", "Hf", "Si"], "nearest_dopant_A": 2.0, "nearest_vacancy_A": 2.8}, {"what": "anion vacancy", "bonded_sites": ["Al", "Hf", "Si"], "nearest_dopant_A": 2.1, "nearest_vacancy_A": 2.8}], "effective_polar_frequency_per_cm": 347, "ions'_part_of_the_permittivity_33": {"linear": 13.6, "between fields of ±1 MV/cm": 13.7}}}}, "changes": {"from": "Hf0.5Zr0.5O2, stress-free", "the polar phase's mean static permittivity": {"r²SCAN+rVV10": 1.6, "r²SCAN": 1.0, "PBEsol": 2.0, "LDA": 1.8, "HSE06": 1.2, "methods_agree_on_the_sign": "yes"}, "the polar phase's e33, in C/m²": {"r²SCAN+rVV10": 0.01, "r²SCAN": 0.27, "PBEsol": -0.27, "LDA": 0.68, "HSE06": 0.17, "methods_agree_on_the_sign": "no"}, "the polar phase's d33 with its plane clamped, in pm/V": {"r²SCAN+rVV10": -2.2, "r²SCAN": -0.21, "PBEsol": -2.62, "LDA": 1.42, "HSE06": -0.24, "methods_agree_on_the_sign": "no"}, "the tetragonal phase's mean static permittivity": {"r²SCAN+rVV10": -33.7, "r²SCAN": -52.8, "PBEsol": -34.9, "LDA": -18.1, "HSE06": -39.2, "methods_agree_on_the_sign": "yes"}, "the monoclinic phase's mean static permittivity": {"r²SCAN+rVV10": -1.0, "r²SCAN": -1.3, "PBEsol": -1.3, "LDA": -1.2, "HSE06": -1.2, "methods_agree_on_the_sign": "yes"}}, "r²SCAN+rVV10_structure_of_the_polar_phase": {"cell_A": [[10.46, 0.0, 0.0], [0.0, 9.947, 0.0], [0.0, 0.0, 10.035]], "fractional_positions": {"Al": "0.9673 0.0054 0.9985; 0.4705 0.5036 0.4943; 0.5127 0.2433 0.2412; 0.2911 0.5004 0.7350", "Hf": "0.9863 0.9946 0.5051; 0.0195 0.7681 0.2446; 0.9961 0.5149 0.4804; 0.0211 0.2480 0.7531; 0.7340 0.7590 0.5053; 0.7299 0.2694 0.5013; 0.5178 0.7506 0.2542; 0.4684 0.4820 0.0159; 0.5217 0.2745 0.7535; 0.2633 0.0080 0.2531; 0.2241 0.7349 0.9874; 0.2357 0.7579 0.5040; 0.2281 0.2549 0.0069", "Zr": "0.0095 0.7557 0.7604; 0.9678 0.4852 0.0018; 0.0152 0.2530 0.2573; 0.7682 0.9951 0.7458; 0.7622 0.0005 0.2483; 0.7275 0.7516 0.9967; 0.7507 0.4878 0.2673; 0.7264 0.2627 0.0128; 0.5000 0.0114 0.9747; 0.4906 0.0018 0.4999; 0.2630 0.9843 0.7683; 0.2658 0.4826 0.2685; 0.2501 0.2611 0.5181", "Si": "0.8187 0.4693 0.7199; 0.4969 0.7281 0.7264", "O": "0.8482 0.8539 0.8736; 0.8872 0.8583 0.6251; 0.8609 0.8586 0.3754; 0.9005 0.8737 0.1205; 0.8834 0.5915 0.8202; 0.8157 0.5882 0.5829; 0.9213 0.6019 0.3165; 0.7956 0.5865 0.0761; 0.8450 0.3582 0.8608; 0.9279 0.3859 0.6312; 0.8683 0.3613 0.3826; 0.8749 0.3544 0.1299; 0.9312 0.0892 0.8398; 0.8339 0.1175 0.5960; 0.9191 0.0973 0.3392; 0.8226 0.0978 0.0775; 0.5992 0.8032 0.8328; 0.6468 0.9128 0.6042; 0.6112 0.8994 0.3620; 0.6283 0.8928 0.1059; 0.5653 0.6547 0.5949; 0.6766 0.6679 0.3264; 0.5546 0.6571 0.0756; 0.5950 0.3812 0.9047; 0.6882 0.3836 0.6747; 0.6208 0.4263 0.4230; 0.6142 0.3876 0.1562; 0.6581 0.1180 0.8608; 0.5743 0.1684 0.5842; 0.6699 0.1741 0.3289; 0.5692 0.1535 0.0952; 0.3555 0.8709 0.9183; 0.3995 0.8417 0.6513; 0.3650 0.8603 0.3675; 0.4245 0.6121 0.8172; 0.3178 0.5935 0.5727; 0.4302 0.5986 0.3390; 0.3139 0.5934 0.0946; 0.3423 0.3803 0.8817; 0.4203 0.3876 0.6341; 0.3732 0.3659 0.3929; 0.3795 0.3392 0.1393; 0.4250 0.1066 0.8170; 0.3233 0.0805 0.5810; 0.4287 0.1076 0.3280; 0.3320 0.0791 0.0752; 0.0967 0.8864 0.8971; 0.1386 0.8903 0.6377; 0.1126 0.8999 0.3801; 0.1870 0.8490 0.1498; 0.1680 0.6314 0.8182; 0.0657 0.6671 0.5803; 0.1637 0.6439 0.3451; 0.0512 0.6546 0.0672; 0.0859 0.3638 0.9028; 0.1753 0.3813 0.6605; 0.1188 0.3867 0.3932; 0.1303 0.3876 0.1392; 0.1818 0.1490 0.8349; 0.0792 0.1548 0.5793; 0.1782 0.1618 0.3357; 0.0757 0.1241 0.0927"}}, "notes_on_the_results": {"doubts": ["In r²SCAN+rVV10, r²SCAN and HSE06 the polar cell lies 26 to 30% of the way from the pure phase to the monoclinic phase, so its piezoelectric constants can be far from an undistorted one's.", "The polar phase's softest strain has a modulus of 11 GPa in r²SCAN+rVV10, 10 GPa in r²SCAN, 12 GPa in PBEsol, 32 GPa in LDA and 19 GPa in HSE06, so the constants d that involve it are uncertain.", "The methods disagree widely on the polar phase's e33, in C/m²: from -1.71 to -0.93.", "In every method the tetragonal cell has distorted with the cell's own period, and only 41 to 56% of the Hf and Zr that could have eight bonds keep them. That can halve its permittivity.", "The tetragonal phase's ions don't respond linearly to fields of ±1 MV/cm in r²SCAN+rVV10, so its linear values may hold only for much smaller ones."]}, "run_times": ["one phase's search with PET-MAD, and its r²SCAN+rVV10 relaxations in our DFT code, 6 runs (94 atoms): 2,301 to 8,747 s each on 8 vCPUs (AMD EPYC, Intel Xeon).", "r²SCAN+rVV10 relaxations and responses to fields and strains, for 3 phases, in our DFT code (94 atoms): 6,455 s on 16 vCPUs (AMD EPYC 9755).", "the phases relaxed again in r²SCAN, in our DFT code, with steps from PET-MAD (94 atoms): 230 s on 8 vCPUs (AMD EPYC).", "r²SCAN relaxations and responses to fields and strains, for 3 phases, in our DFT code (94 atoms): 2,232 s on 16 vCPUs (Intel Xeon).", "the phases relaxed again in PBEsol, in our DFT code, with steps from PET-MAD (94 atoms): 123 s on 8 vCPUs (AMD EPYC).", "PBEsol relaxations and responses to fields and strains, for 3 phases, in our DFT code (94 atoms): 2,283 s on 16 vCPUs (Intel Xeon).", "the phases relaxed again in LDA, in our DFT code, with steps from PET-MAD (94 atoms): 147 s on 8 vCPUs (AMD EPYC).", "LDA relaxations and responses to fields and strains, for 3 phases, in our DFT code (94 atoms): 895 s on 16 vCPUs (AMD EPYC).", "HSE06 relaxations and responses to fields and strains, for 3 phases, in our DFT code (94 atoms): 42,991 s on 16 vCPUs (Intel Xeon)."]}